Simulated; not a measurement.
{"formula": "CsInO2", "space_group": "I-42d", "property": "phonon spectrum", "method": {"name": "harmonic phonons by finite displacements in r²SCAN", "program": "Our DFT code for the forces and phonopy 4.13 for the interpolation, with our own scripts for the force constants and sums", "known_error": "In our tests of r²SCAN, 11 of 136 crystals with a measured structure had an imaginary mode, and in 7 crystals whose lowest mode was at 20i to 73i cm⁻¹, VASP's lay within 9 cm⁻¹ of it."}, "notes": ["The force constants are from frozen waves at 4 distinct wavevectors, on a superlattice that is at least 12 Å across.", "The LO–TO splitting is from Born charges and ε∞ found by perturbation theory in our DFT code with r²SCAN.", "The zone's boundary is listed only where a wave doubles the cell.", "The dispersion's lines are in the reciprocal axes of the conventional cell, and run from Γ up to the wave that doubles the primitive cell. A point with * is interpolated, which is least sure for the lowest branches, and can make a real mode imaginary. At ζ = 0 the longitudinal modes have their shift for that direction.", "A negative frequency is an imaginary one.", "Wavevectors q are in the reciprocal axes of the conventional cell.", "The remaining notes are on the crystal's structure and ground state.", "The gap of an oxide of Zn, Cd, In or tetravalent Sn in r²SCAN is often half the real one."], "caution": "Some of these results are doubtful; see the notes after them.", "values": {"has_imaginary_modes": true, "most_imaginary_frequency_cm-1": -21, "most_imaginary_at": "q = (0, 0, 1)", "highest_frequency_cm-1": 683, "optical_frequencies_at_gamma_cm-1": [66, 72, 77, 77, 85, 85, 105, 105, 169, 174, 174, 175, 176, 313, 347, 347, 355, 572, 605, 605, 683], "frequencies_at_zone_boundary_cm-1": {"q = (0, 0, 1)": [-21, -21, 54, 54, 72, 72, 80, 80, 112, 112, 129, 129, 163, 163, 224, 224, 336, 336, 363, 363, 601, 601, 666, 666], "q = (1/2, 1/2, 0)": [35, 35, 57, 57, 75, 75, 84, 84, 116, 116, 130, 130, 156, 156, 201, 201, 323, 323, 375, 375, 589, 589, 674, 674], "q = (1/2, 0, 1/2)": [39, 41, 53, 54, 55, 75, 85, 94, 122, 124, 129, 138, 146, 173, 188, 204, 307, 347, 352, 390, 584, 604, 655, 682]}, "dispersion_cm-1": {"(ζ, 0, 0)": {"ζ = 0": [0, 0, 0, 66, 72, 77, 79, 85, 95, 105, 108, 169, 174, 175, 176, 193, 313, 347, 355, 400, 572, 605, 660, 683], "ζ = 1/4*": [-12, 29, 55, 62, 63, 82, 84, 86, 91, 114, 115, 156, 169, 171, 182, 193, 310, 344, 355, 399, 575, 605, 660, 683], "ζ = 1/2*": [20, 41, 48, 64, 72, 77, 85, 87, 103, 123, 131, 134, 164, 164, 190, 202, 310, 337, 358, 395, 582, 604, 661, 680], "ζ = 3/4*": [26, 40, 42, 53, 70, 76, 80, 82, 101, 117, 128, 148, 156, 161, 213, 217, 321, 335, 362, 380, 594, 602, 664, 672], "ζ = 1": [-21, -21, 54, 54, 72, 72, 80, 80, 112, 112, 129, 129, 163, 163, 224, 224, 336, 336, 363, 363, 601, 601, 666, 666]}, "(ζ, ζ, 0)": {"ζ = 0": [0, 0, 0, 66, 72, 77, 79, 85, 95, 105, 108, 169, 174, 175, 176, 193, 313, 347, 355, 400, 572, 605, 660, 683], "ζ = 1/24*": [-5, 8, 14, 65, 71, 77, 80, 85, 95, 106, 108, 169, 173, 175, 176, 193, 312, 347, 355, 400, 572, 605, 660, 683], "ζ = 1/8*": [21, 24, 32, 63, 66, 82, 83, 86, 92, 109, 111, 164, 171, 172, 177, 195, 311, 346, 355, 399, 574, 604, 661, 683], "ζ = 1/4*": [39, 43, 51, 57, 66, 81, 85, 88, 90, 119, 119, 147, 161, 171, 183, 199, 311, 340, 357, 396, 577, 600, 663, 682], "ζ = 3/8*": [39, 41, 58, 61, 67, 74, 87, 88, 101, 125, 128, 130, 152, 165, 194, 202, 315, 332, 364, 387, 583, 595, 668, 679], "ζ = 1/2": [35, 35, 57, 57, 75, 75, 84, 84, 116, 116, 130, 130, 156, 156, 201, 201, 323, 323, 375, 375, 589, 589, 674, 674]}, "(0, 0, ζ)": {"ζ = 0": [0, 0, 0, 72, 77, 77, 80, 85, 85, 105, 105, 169, 174, 174, 176, 264, 313, 347, 347, 355, 605, 605, 628, 683], "ζ = 1/4*": [19, 19, 28, 69, 69, 69, 76, 85, 85, 110, 110, 161, 173, 173, 184, 260, 317, 350, 350, 353, 604, 604, 631, 682], "ζ = 1/2*": [30, 30, 52, 59, 59, 63, 73, 85, 85, 119, 119, 148, 170, 170, 195, 251, 324, 348, 355, 355, 602, 602, 640, 680], "ζ = 3/4*": [12, 12, 55, 57, 65, 65, 82, 82, 90, 126, 126, 131, 166, 166, 209, 239, 331, 342, 361, 361, 601, 601, 653, 675], "ζ = 1": [-21, -21, 54, 54, 72, 72, 80, 80, 112, 112, 129, 129, 163, 163, 224, 224, 336, 336, 363, 363, 601, 601, 666, 666]}}, "density_of_states": {"bin_width_cm-1": 40, "percent_of_modes": [7, 19, 15, 13, 9, 5, 0, 4, 7, 6, 0, 0, 0, 0, 6, 2, 7, 2], "percent_imaginary": 0.1}, "mean_frequency_cm-1": null, "zero_point_energy_meV_per_atom": null, "vibrational_entropy_J_per_K_mol_atoms": null, "isochoric_heat_capacity_J_per_K_mol_atoms": null}, "structure": {"cell": {"a": 6.335, "c": 8.382}, "sites": [["Cs", "4a", 0, 0, 0], ["In", "4b", 0, 0, 0.5], ["O", "8d", 0.374, 0.25, 0.125]], "relaxed_in": "r²SCAN", "starting_structure": "a calculated one from the Alexandria database"}, "ground_state": {"method": "r²SCAN", "program": "our DFT code", "energy_above_hull_meV_per_atom": 2, "magnetic_order": "none"}, "notes_on_the_results": {"notes": ["There are imaginary modes at 1 of the 4 wavevectors that were calculated. The lowest calculated mode is 21i cm⁻¹ at the zone-boundary point q = (0, 0, 1). It has 53% of its kinetic energy on Cs, 31% on O and 16% on In, and moves the atoms mostly perpendicular to c. O moves furthest. So the crystal would probably distort at 0 K, unless zero-point motion prevents it. Heat can make such a structure stable, which harmonic phonons can't show.", "The optical frequencies at Γ are without the shift of the longitudinal modes, which takes none above the highest.", "The sums over the modes don't count as values, since they need every mode to be real. With every imaginary mode taken as a real one of the same size, the sums over the zone give a mean frequency of 235 cm⁻¹, a zero-point energy of 43.6 meV per atom, and at 298 K an entropy of 33.7 and a heat capacity of 21.5 J/(K·mol of atoms). The lowest gap in the spectrum runs from 264 to 307 cm⁻¹."]}, "run_times": {"this_property": ["Our DFT code, r²SCAN single point, 9 runs (8 atoms, 128 k-points): 9 to 29 s each on 4 vCPUs (Intel Xeon), summing to 3.0 min.", "Our DFT code, r²SCAN single point, 22 runs (16 atoms, 64 k-points): 6 to 35 s each on 16 vCPUs, summing to 4.9 min.", "Our DFT code, r²SCAN DFPT permittivity and Born charges with their ground state (8 atoms, 5×5×5 k-mesh, further k-points of its own for the field's response): 10 s on 16 vCPUs (Intel Xeon).", "phonopy, phonon spectrum and thermal properties from given force constants (8 atoms): 2 s on 4 vCPUs (Intel Xeon).", "phonopy, phonon density of states from given force constants (8 atoms): 2 s on 4 vCPUs (Intel Xeon).", "phonopy, phonon dispersion from given force constants (8 atoms): 1 s on 4 vCPUs (Intel Xeon).", "Together these used 94 vCPU-minutes."]}}